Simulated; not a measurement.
{"formula": "CdP2", "space_group": "I4_122", "property": "orbital make-up of the electronic states", "method": {"name": "r²SCAN, with Löwdin's projections of the states", "program": "our DFT code", "known_error": "In our tests on 61 crystals, our DFT code and VASP agreed within 0.05 eV on a centre and 1 point on a share nine times in ten, but another choice of orbitals often changes a share by 10 to 60% of itself, and typically moves a centre by 0.1 eV, or by 0.3 for an early metal's d and 0.7 for a metal's p."}, "notes": ["Our DFT code projects the states on free atoms' orbitals, made orthogonal by Löwdin's method, and our own script averages over energy, so counts and shares are approximate.", "A shell's centre is the mean energy of the middle 80% of its filled states, over all its element's atoms, and its marks are the means around their 10% and 90% points. Its count includes its share of the bonds, so a formally empty shell has one too.", "In our tests against measurement (in arXiv:1505.05245 and arXiv:2007.11150), r²SCAN put the d states of Zn and Cd 1.6 to 3.2 eV too high.", "Energies are from the valence-band top, and states are counted down to −17 eV. A shell may have gaps between its marks, so its centre is a mean and needn't be a level. Weight in a distant band can pull a mark far out, and the centre too.", "The shares of the highest filled and the lowest empty state are means over any states that are degenerate with them. Those within 0.3 eV can differ, since a flatter band nearby can outweigh that state."], "caution": "Some of these results are doubtful; see the notes after them.", "values": {"filled_shells": {"Cd 4d": {"electrons_per_atom": 10.0, "centre_eV": -8.6, "lower_mark_eV": -9.0, "upper_mark_eV": -8.1}, "P 3p": {"electrons_per_atom": 3.8, "centre_eV": -3.4, "lower_mark_eV": -8.7, "upper_mark_eV": -0.9}}, "shares_within_0.3_eV_of_the_valence_band_top_percent": {"P 3p": 85, "Cd 4d": 5, "the rest": 11}, "shares_within_0.3_eV_of_the_conduction_band_bottom_percent": {"P 3p": 19, "the rest": 81}, "shares_of_the_highest_filled_state_percent": {"P 3p": 85, "Cd 4d": 5, "the rest": 10}, "shares_of_the_lowest_empty_state_percent": {"P 3p": 16, "Cd 4d": 1, "the rest": 83}}, "structure": {"cell": {"a": 7.75, "c": 4.481}, "sites": [["Cd", "4a", 0, 0, 0], ["P", "8f", 0.4234, 0.25, 0.125]], "relaxed_in": "r²SCAN", "starting_structure": "a calculated one from the Alexandria database"}, "ground_state": {"method": "r²SCAN", "program": "our DFT code", "energy_above_hull_meV_per_atom": 20, "magnetic_order": "none"}, "notes_on_the_results": {"notes": ["The rest of the states lies in shells that aren't named, such as most elements' outer s, or in no orbital, as between the atoms. At the conduction-band bottom it is so large that the named shells are a poor description. Most metals' empty p shells aren't projected on, so their neighbours' counts and shares take in part of that weight.", "The remaining notes are on the crystal's structure and ground state.", "The crystal lies 20 meV per atom above another structure of this formula, one from the Materials Project in space group P4_12_12.", "At its size, the gap in r²SCAN is typically 20 to 40% too narrow, by our tests, and can be under half the real one."]}, "run_times": {"this_property": ["Our DFT code, r²SCAN single point with density of states (6 atoms, 7×7×7 k-mesh, 14×14×14 k-mesh for the density of states): 12 s on 16 vCPUs (AMD EPYC)."]}}